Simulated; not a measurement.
{"formula": "SrLa2Ru", "space_group": "R-3m", "property": "plasma frequency and Fermi velocity", "method": {"name": "r²SCAN", "program": "The DFT code and BoltzTraP2 26.3.1", "known_error": "In our tests on 28 metals, its plasma frequencies missed the measured ones by 13% in the median and were mostly too high, most of all in the magnets Fe and FeSn, at 1.7 and 2.6 times the measured."}, "notes": ["BoltzTraP2 interpolated the bands from 1128 irreducible k-points. The sums over the Fermi surface are at 300 K, without spin–orbit coupling. The plasma frequency is Drude's, unscreened. All electrons are taken to have one mean free path λ, which isn't calculated. Correlations that make electrons heavier are left out.", "These are the figures of the magnetic order that is given, and can change much with that order."], "values": {"plasma_frequency_eV": 1.64, "rms_fermi_velocity_1e5_m_per_s": 2.71, "resistivity_times_mean_free_path_1e-16_ohm_m2": 52.7, "lowest_plasma_frequency_eV": 1.6, "highest_plasma_frequency_eV": 1.73, "resistivity_times_mean_free_path_along_best_axis_1e-16_ohm_m2": 47.9, "resistivity_times_mean_free_path_along_worst_axis_1e-16_ohm_m2": 55.5}, "structure": {"cell": {"a": 4.191, "c": 30.512}, "sites": [["Sr", "3a", 0, 0, 0], ["La", "6c", 0, 0, 0.2152], ["Ru", "3b", 0, 0, 0.5]], "relaxed_in": "r²SCAN", "starting_structure": "a calculated one from the Alexandria database"}, "ground_state": {"method": "r²SCAN", "program": "dft", "energy_above_hull_meV_per_atom": null, "magnetic_order": "antiferromagnetic"}, "notes_on_the_results": {"notes": ["The plasma frequency is 1.60 eV in the ab plane and 1.73 along c, with a root mean square of 1.64. On their own k-mesh, these sums have 0.54 states per eV and atom at the Fermi level.", "The resistivity times λ is 55.5 × 10⁻¹⁶ Ω m² in the ab plane and 47.9 along c, with a harmonic mean of 52.7.", "The remaining notes are on the crystal's structure and ground state.", "The spin density's absolute value adds up to 0.91 μB per formula unit, and the moments within atomic spheres, without their signs, to 0.05. Before it's relaxed, this state lies 8.7 meV per atom below the one without spin. Another pattern of the spins is too close in energy to rank, so the pattern is in doubt, and with it the bands near the Fermi level. DFT often gives a metal weak moments that the real one lacks, so this one's may not be real.", "The energy above the hull has no value, since the competing phases weren't searched for spins that no one atom holds, which could lower them too."]}, "run_times": {"this_property": ["r²SCAN single point with band energies, 7 runs (4 atoms, 1,936 k-points, spin-polarised): from 4.5 min (bands at 320 k-points) to 16 min (bands at 1,128 k-points) on 4 vCPUs (Intel Xeon), summing to 63 min.", "BoltzTraP2, band interpolation and Boltzmann transport, 4 runs (4 atoms, 8 bands): from 4 s (169 irreducible k-points) to 13 s (1,128 irreducible k-points) on 4 vCPUs, summing to 28 s.", "Together these used 4.2 vCPU-hours."]}}